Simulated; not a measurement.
{"formula": "CuInTe2", "space_group": "I-42d", "property": "the electronic permittivity and Born charges in a chosen functional, on the same structure", "method": {"name": "the electrons' response, starting from the crystal as relaxed in r²SCAN+rVV10", "program": "our DFT code", "settings": {"functional": "pbesol"}, "in_general": "Perturbation theory in the chosen functional, with no U, gives the electrons' response to a uniform field, with local fields and exchange and correlation. The structure and magnetic order stay the ground state's, so a difference between functionals is the electrons' alone. Against about 20 crystals' measurements, the mean permittivity in PBEsol was typically 10% high, in r²SCAN 4% high and in HSE06 2% off, more at narrow gaps. Our DFT code, or in a repeat VASP, gives the permittivity and the Born charges, and our own scripts impose the crystal's symmetry and the charges' sum rule, and take square roots for the indices."}, "structure": {"cell": {"a": 6.199, "c": 12.415}, "sites": [["Cu", "4a", 0, 0, 0], ["In", "4b", 0, 0, 0.5], ["Te", "8d", 0.2156, 0.25, 0.125]], "relaxed_in": "r²SCAN+rVV10", "starting_structure": "a measured one from the Crystallography Open Database"}, "values": {"electronic_permittivity_in_PBEsol": null, "refractive_index_in_PBEsol": null, "birefringence_in_PBEsol": null}, "notes_on_the_results": {"notes": ["Electronic permittivity: no result. In PBEsol the crystal has no gap, or almost none, and so no permittivity."]}, "run_times": {"this_calculation": ["Our DFT code, PBEsol single point (8 atoms, 144 k-points): 9 s on 4 vCPUs (Intel Xeon)."]}}